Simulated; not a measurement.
{"formula": "ZnGa2Se4", "space_group": "I-4", "property": "the gap in a hybrid whose exact exchange follows the crystal's screening at every distance", "method": {"name": "a range-separated dielectric-dependent hybrid, starting from the crystal as relaxed in r²SCAN", "program": "dft", "run_in": "DD-RSH-CAM with spin–orbit coupling", "in_general": "DD-RSH-CAM (Chen et al., 2018, Phys. Rev. Materials 2, 073803) has full exact exchange at short range, and at long range a share 1/ε∞, by r²SCAN. Elements beyond Ni bring spin–orbit coupling, except beside some lanthanides. Zero-point motion is omitted. On 37 semiconductors without O or Cu, at measured cells, its mean error was 0.16 eV, and plain HSE06's 0.22. Many oxides' gaps are 0.5 to 1 eV too wide. The DFT code gives the permittivity, the screening and the levels. Our own scripts fit the range, and find the band edges, taking levels between the k-mesh's points from a like hybrid of shorter range."}, "notes": ["The DFT code calculated the crystal as relaxed in r²SCAN, with no atom moved, and made its orbitals self-consistent in the dielectric-dependent hybrid DD-RSH-CAM. Here its share of exact exchange falls from 100% at short range to 14.8% at long range, and the rest is PBE's. The share is half way down when two electrons are 0.39 Å apart."], "values": {"band_gap_by_DD-RSH-CAM_in_eV": 2.84, "excess_of_the_least_direct_gap_over_the_band_gap_by_DD-RSH-CAM_in_eV": 0, "electronic_permittivity_by_r²SCAN": 6.73, "inverse_range_of_the_screening_in_Å⁻¹": 1.21}, "structure": {"cell": {"a": 5.569, "c": 10.929}, "sites": [["Zn", "2a", 0, 0, 0], ["Ga", "2b", 0, 0, 0.5], ["Ga", "2c", 0, 0.5, 0.25], ["Se", "8g", 0.2362, 0.257, 0.6322]], "relaxed_in": "r²SCAN", "starting_structure": "a calculated one from the Materials Project"}, "notes_on_the_results": {"notes": ["The share at long range is the inverse of the electronic permittivity, which by perturbation theory in r²SCAN is 6.73, the mean of the principal values 6.68, 6.68 and 6.84.", "The inverse range, μ = 1.21 Å⁻¹, is fitted to the screening, as calculated at 710 wavevectors in the random-phase approximation on r²SCAN's bands.", "Band gap in DD-RSH-CAM, with spin–orbit coupling: 2.84 eV, direct, at Γ. Without the coupling the band gap is 2.99 eV."]}, "run_times": {"this_calculation": ["r²SCAN DFPT permittivity and Born charges with their ground state (7 atoms, 5×5×5 k-mesh, further k-points of its own for the field's response): 19 s on 16 vCPUs (AMD EPYC).", "RPA@r²SCAN dielectric matrix at one q-point with its ground state (7 atoms, 4 k-points, 707 empty bands, 150 eV screening cutoff): 15 s on 16 vCPUs (AMD EPYC).", "DD-RSH-CAM single point (7 atoms, 4×4×4 k-mesh): 31 s on 16 vCPUs (AMD EPYC).", "DD-RSH-CAM's screened stand-in single point with band energies (7 atoms, 4×4×4 k-mesh, bands at 2 k-points): 49 s on 16 vCPUs (AMD EPYC).", "r²SCAN+SOC single point with band energies (7 atoms, 32 k-points, with a search for the band edges over many further k-points): 19 s on 16 vCPUs (Intel Xeon).", "DD-RSH-CAM+SOC single point (7 atoms, 4×4×4 k-mesh): 2.5 min on 16 vCPUs (AMD EPYC).", "Together these used 75 vCPU-minutes."]}}